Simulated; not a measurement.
{"formula": "Pt3Bi2S2", "space_group": "I2_13", "property": "Seebeck coefficient against doping and temperature", "of": {"carriers": "holes"}, "method": {"name": "Boltzmann equation at a constant relaxation time, on HSE06's bands with spin–orbit coupling, as our own script fitted them to its levels and r²SCAN's", "program": "The DFT code and BoltzTraP2 26.3.1", "known_error": "In our tests on five undoped semimetals at 300 K, it had the wrong sign in two, and missed the measured coefficients by 8 to 79 μV/K, while it gave another, Fe₂VAl, a false gap of about 1 eV. In later tests with the DFT code on ScAs and WSi₂, whose bands overlap by over 1 eV, it had the right signs, and missed their small coefficients by up to 7 μV/K. Our only test on a doped crystal whose bands overlap by over 0.1 eV in r²SCAN was Cu₃SbSe₄, which is really a semiconductor, and there it missed measured coefficients by up to 370 μV/K."}, "notes": ["Each mass is that of one parabolic band with as many holes and the same conductivity or Seebeck coefficient. Those are of the holes alone, and count the undoped crystal's own among them.", "While one sign of carrier conducts, the coefficient depends on how the relaxation time changes with energy, and not on its length. The second set of values has scattering in proportion to the density of states, which in doped crystals missed measurements by more, nearly always falling short, and sometimes had the wrong sign. Among undoped semimetals it had the measured sign in CoSi, NbP, NbAs, TaAs and ScAs, but on r²SCAN's bands not in Fe₂VAl.", "Doping only moves the Fermi level in the static crystal's bands, which is crude at 10²¹ per cm³. Phonon drag and polarons are left out, and whether the crystal can be so doped or so heated isn't calculated."], "caution": "Some of these results are doubtful; see the notes after them.", "structure": {"cell": {"a": 8.495}, "sites": [["Pt", "12b", 0.2916, 0, 0.25], ["Bi", "8a", 0.0087, 0.0087, 0.0087], ["S", "8a", 0.273, 0.273, 0.273]], "relaxed_in": "r²SCAN", "starting_structure": "a measured one from the Crystallography Open Database"}, "values": {"seebeck_coefficient_microvolt_per_K": null}, "ground_state": {"method": "r²SCAN", "program": "dft", "energy_above_hull_meV_per_atom": 51, "magnetic_order": "none"}, "notes_on_the_results": {"notes": ["The fit to HSE06's levels misses by more than our check allows. So the figures are only a guide, and aren't counted as this crystal's values.", "The bands are r²SCAN's, corrected by a fit to HSE06's own levels at 58 k-points. Near the edges the fit misses a point that is left out of it by about 66 meV, on average.", "The bands have an overlap of 1.94 eV, against an overlap of 1.76 eV in r²SCAN with spin–orbit coupling. A narrow gap or an overlap can change much with the method, and these results with it.", "Within 0.3 eV of their top, the valence bands have maxima at Γ (one valley). Near the conduction band's bottom the fit misses one of HSE06's own levels by 26 meV.", "BoltzTraP2 interpolated the bands from 585 k-points that symmetry leaves distinct, and misses further points in and around the overlap by about 3 meV.", "If the real crystal has a gap, even HSE06 may leave it too narrow or closed, since the structure was relaxed without one, which can move the bonds that set it.", "The undoped crystal's own electrons and holes change the coefficient by 10 μV/K or more up to 10²¹ per cm³ at 300 K, up to 10²¹ at 600 K and up to 10²¹ at 900 K, and the second set's often at heavier doping and lower temperature too. Those values, of which some even have their sign reversed, hang on the overlap, and on giving electrons and holes the same relaxation time.", "The undoped values hang on the overlap, and the coefficient above all on the assumption that electrons and holes have the same relaxation time. At 300, 600 and 900 K the two sets disagree even in its sign, so the bands alone don't settle it.", "No doping that was calculated gives the coefficient the carriers' own sign, so they have no power factor.", "The remaining notes are on the crystal's structure and ground state.", "Learned potentials relaxed some other structures of this formula and put them higher, and DFT didn't calculate them, so one may still be lower.", "Spin–orbit coupling takes the ground state's density of states at the Fermi level from 0.19 to 0.25 per eV per atom."]}, "run_times": {"this_property": ["r²SCAN+SOC single point with band energies, 13 runs (14 atoms, 6×6×6 k-mesh): from 22 s (bands at 4 k-points) to 80 s (bands at 74 k-points) on 16 vCPUs (AMD EPYC), summing to 12 min.", "Gaussian-process model of a hybrid's correction to the bands, 5 runs: 2 to 3 s each on 4 vCPUs (AMD EPYC), summing to 11 s.", "HSE06+SOC single point with band energies, 9 runs (14 atoms, 3×3×3 k-mesh, bands at 6 k-points, light settings): 1.9 to 2.8 min each on 32 vCPUs (AMD EPYC), summing to 20 min.", "BoltzTraP2, band interpolation and Boltzmann transport (14 atoms, 36 bands, 585 irreducible k-points): 18 s on 4 vCPUs (AMD EPYC).", "BoltzTraP2, band interpolation and search for valleys (14 atoms, 36 bands, 585 irreducible k-points): 9 s on 4 vCPUs (AMD EPYC).", "Together these used 14 vCPU-hours."]}}